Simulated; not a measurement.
{"material": "amorphous Si₄O₅N₂", "defect": "interstitial Co", "method": "These results are calculated by density functional theory, in the hybrid HSE06 unless a key names another functional. The film is modelled by 6 periodic cells, with no surface, which were chosen from 32 for a low energy, a wide gap and few dangling bonds. First learned NEP potentials quenched them from the melt at about 4 K/ps and a chosen density, with springs against gas molecules, and the learned PET-MAD-S 1.6 annealed those. r²SCAN then aged each by keeping whichever of over 100 local disturbances lowered it, and r²SCAN+rVV10 relaxed it to zero stress. Plain r²SCAN then relaxed its atoms once more. Each site is a random hollow of a cell. The film only relaxes about the defect, and isn't melted or annealed with it, so an impurity that was there during growth may be bonded otherwise. The search can move the defect by a bond or more, and to another place at each charge. Our plane-wave PAW DFT code relaxed each charge at fixed volume and spin, first in r²SCAN (500 eV) from distorted starts and from the neighbouring charges' structures, and then in HSE06 (450 eV) from the best of those, at the k-point (¼, ¼, ¼), with Γ too for the band edges. Spin–orbit coupling and zero-point motion are left out. Charged cells have Kumagai and Oba's correction, and vertical levels that of Gake et al., both in our own code, with the film's dielectric constants from perturbation theory in r²SCAN, at Γ in one to three of its cells.", "known_error": "In our tests, mostly on vacancies, H and main-group guests in oxides and nitrides, a site's thermodynamic level in HSE06 moved by 0.05 eV in VASP at the same structures (root mean square), by 0.2 in a cell four times as large, and by 0.2 with 60% more starts, which moved a mean of six sites by 0.1. Most hardly moved, and a few by 1 eV or more. Those starts moved HSE06's vertical levels by 0.4 eV, and formation energies in both HSE06 and r²SCAN by 0.2, apart from two sites in Si₃N₄. Where we compared them, HSE06's gaps of such cells lay from about 1.5 eV under measured ones (SiO₂ and AlN) to about 1 over (Nb₂O₅), so whether a level near an edge is in a real film's gap isn't settled.", "check_against_measurements": "We found no measured level of an identified defect in an amorphous nitride. In HSE06, eleven vertical levels in amorphous oxides were 0.9 eV from measured absorption, photoemission and detrapping energies (root mean square), which misses our bar of 0.6, though an absorption also has the attraction that these leave out. The error in a change was 1.2 eV, against 2.1 for predicting none. HSE06's thermodynamic levels in two silicate glasses failed against redox potentials in melts: under 80% of pairs were in order, and changes were worse than predicting none. A melt compensates each charge and these cells don't, and the errors follow the defect's charge, by about 1 eV for each unit.", "warnings": ["Some of these results are doubtful; see the notes after them."], "definitions": "A level is the Fermi level at which two relaxed charges are equal in energy, whatever barrier lies between them. A vertical level keeps the atoms of its first charge, and has no attraction between electron and hole. Each method's edges are its own highest filled and lowest empty levels of the same cell with nothing added. They can be tail states, and they and the film's own traps can lie on the miscoordinated atoms that a fast quench leaves. U is the level at which a charge gains an electron less that at which it loses one. It is given only at sites where every carrier is on or beside the defect, and the spin on the Co changes in both steps with no bond between anions made or broken, so its mean needn't be the difference of the mean levels. A carrier counts as spread if under about half of it lies in a sphere of 15 atoms' volume. So small a cell can't hold a shallow, hydrogen-like state. A state with no unpaired electron is spin-restricted. Each method has its own state of each charge, which is the lowest that it found, except that one with a spread carrier has to be 0.7 eV lower to count, and one with a carrier trapped elsewhere 0.5 eV. Charges that weren't tried can be lower, as the film itself can trap further carriers. A bond is any contact within 0.45 Å of the covalent radii's sum that no third atom bridges at over 80°. Formation energies have the Fermi level at the method's own valence edge, and exchange atoms with fcc Co. They leave out what the glass itself gained, where undoing the defect shows a gain. If the Co held all the change, its formal valence would be the charge. An atom's spin or share is that in its Voronoi cell.", "charges_tried": ["+2", "+1", "0"], "charges_left_out_as_too_large_for_the_cell": ["+4", "+3"], "site": "5 of 6", "place_angstrom": [4.53, 10.69, 10.17], "the_host_cells_atoms_by_number_of_bonds_in_r2scan": {"N": {"2": 1, "3": 19}, "O": {"2": 49, "3": 1}, "Si": {"4": 40}}, "structure_before_relaxing_made_from_the_r2scan_host": {"lattice_angstrom": [[11.436, -0.091, 0.064], [-0.092, 11.406, 0.148], [0.065, 0.148, 11.152]], "positions_angstrom": {"N1": [10.45, 8.49, 7.92], "N2": [9.74, 11.21, 1.17], "N3": [2.96, 6.52, 1.05], "N4": [5.6, 7.33, 1.32], "N5": [2.16, 5.39, 9.82], "N6": [3.51, 3.82, 0.92], "N7": [4.33, 5.38, 3.16], "N8": [11.22, 1.05, 9.98], "N9": [2.45, 9.31, 1.1], "N10": [0.33, 5.61, 5.06], "N11": [7.03, 7.51, 9.93], "N12": [4.31, 1.19, 1.29], "N13": [8.2, 6.93, 7.5], "N14": [7.2, 0.73, 1.1], "N15": [5.28, 9.98, 1.99], "N16": [6.26, 11.31, 6.02], "N17": [2.19, 2.65, 9.19], "N18": [9.1, 6.66, 4.91], "N19": [1.09, 6.95, 7.54], "N20": [9.8, 6.37, 9.81], "O21": [4.19, 5.6, 5.84], "O22": [6.23, 3.07, 0.58], "O23": [2.22, 8.06, 9.94], "O24": [4.86, 5.73, 10.52], "O25": [0.94, 4.33, 7.57], "O26": [7.29, 8.11, 3.23], "O27": [6.69, 2.39, 7.07], "O28": [11.41, 8.08, 5.4], "O29": [8.11, 5.45, 2.86], "O30": [5.93, 6.0, 7.82], "O31": [3.61, 6.83, 8.09], "O32": [10.62, 11.05, 7.28], "O33": [7.74, 1.95, 4.75], "O34": [1.38, 9.65, 6.94], "O35": [5.77, 0.77, 3.4], "O36": [5.89, 3.79, 4.95], "O37": [8.21, 4.31, 6.11], "O38": [3.22, 10.98, 3.24], "O39": [0.96, 0.05, 1.4], "O40": [11.27, 3.72, 9.96], "O41": [10.38, 4.05, 3.48], "O42": [2.35, 0.18, 10.29], "O43": [8.47, 3.08, 1.95], "O44": [10.83, 7.11, 2.96], "O45": [11.01, 2.24, 1.1], "O46": [3.73, 8.16, 3.11], "O47": [1.71, 4.38, 3.02], "O48": [0.44, 7.33, 0.61], "O49": [10.23, 5.76, 7.17], "O50": [0.22, 10.03, 10.8], "O51": [4.71, 2.51, 9.94], "O52": [1.6, 0.58, 7.84], "O53": [6.08, 8.7, 7.55], "O54": [3.87, 2.71, 3.37], "O55": [4.31, 1.54, 7.54], "O56": [10.2, 5.16, 1.26], "O57": [7.99, 11.05, 3.52], "O58": [0.58, 2.87, 4.9], "O59": [8.27, 10.01, 7.29], "O60": [7.67, 9.54, 1.24], "O61": [1.11, 0.33, 5.26], "O62": [4.05, 4.14, 7.96], "O63": [9.16, 7.47, 0.86], "O64": [9.38, 10.39, 9.61], "O65": [6.46, 6.28, 4.73], "O66": [7.49, 5.68, 11.44], "O67": [6.15, 11.28, 8.44], "O68": [10.83, 0.9, 3.4], "O69": [8.9, 2.52, 10.7], "O70": [1.83, 1.58, 3.05], "Si71": [0.71, 1.43, 4.19], "Si72": [5.82, 1.01, 7.18], "Si73": [3.29, 4.06, 2.65], "Si74": [7.16, 3.13, 5.7], "Si75": [1.98, 7.77, 0.42], "Si76": [6.14, 6.56, 11.08], "Si77": [6.46, 8.71, 1.93], "Si78": [10.53, 6.76, 1.38], "Si79": [0.43, 4.24, 4.03], "Si80": [8.2, 10.95, 1.85], "Si81": [5.21, 5.24, 4.64], "Si82": [10.77, 6.86, 4.54], "Si83": [9.67, 10.0, 8.05], "Si84": [0.43, 5.59, 6.76], "Si85": [7.76, 6.69, 3.84], "Si86": [3.83, 2.69, 8.61], "Si87": [10.4, 10.98, 10.72], "Si88": [9.7, 7.01, 8.34], "Si89": [2.21, 6.85, 8.86], "Si90": [10.54, 2.49, 10.7], "Si91": [0.77, 11.15, 6.87], "Si92": [4.67, 2.62, 0.38], "Si93": [5.69, 0.29, 1.81], "Si94": [3.62, 9.64, 2.38], "Si95": [8.71, 5.83, 6.33], "Si96": [0.4, 8.38, 6.9], "Si97": [3.38, 1.22, 2.77], "Si98": [1.27, 4.06, 9.17], "Si99": [7.68, 2.35, 0.74], "Si100": [6.68, 10.19, 7.3], "Si101": [4.44, 5.62, 7.44], "Si102": [7.05, 0.5, 4.37], "Si103": [8.53, 6.79, 10.74], "Si104": [6.75, 7.35, 8.24], "Si105": [4.18, 6.84, 2.22], "Si106": [1.48, 10.52, 0.4], "Si107": [1.43, 1.13, 9.33], "Si108": [9.27, 4.42, 2.36], "Si109": [3.35, 5.38, 11.11], "Si110": [11.04, 0.76, 1.8], "Co111": [4.53, 10.69, 10.17]}}, "gap_in_hse06_ev": 5.08, "gap_in_r2scan_ev": 4.14, "levels": [{"charges": "+2/+1", "above_valence_edge_in_hse06_ev": 1.28, "below_conduction_edge_in_hse06_ev": 3.8, "above_valence_edge_in_r2scan_ev": 0.27}, {"charges": "+1/0", "above_valence_edge_in_hse06_ev": 2.44, "below_conduction_edge_in_hse06_ev": 2.65, "above_valence_edge_in_r2scan_ev": 1.53}], "vertical_levels": [{"from_charge": "+2", "to_charge": "+1", "above_valence_edge_in_hse06_ev": 2.23, "below_conduction_edge_in_hse06_ev": 2.86}, {"from_charge": "+1", "to_charge": "+2", "above_valence_edge_in_hse06_ev": 0.26, "below_conduction_edge_in_hse06_ev": 4.83}, {"from_charge": "0", "to_charge": "+1", "above_valence_edge_in_hse06_ev": 1.3, "below_conduction_edge_in_hse06_ev": 3.78}], "u_by_charge_in_hse06_ev": {"+1": 1.16}, "states_in_hse06": [{"charge": "+2", "unpaired_electrons": 3, "carriers": "on or beside the defect", "lowest_of_the_charges_tried_at_fermi_levels": "below 1.28 eV", "formation_energy_in_r2scan_ev": 0.24, "correction_included_in_hse06_ev": 1.66, "bonds_of_the_added_Co": "N at 1.95, O at 2.12, O at 2.13 Å", "atoms_with_most_spin": [{"atom": "Co111", "spin": 2.78}], "unpaired_electrons_tried_in_either_method": [1, 3], "starts": {"HSE06": 2, "r²SCAN": 28}, "largest_force_ev_per_angstrom": 0.01, "relaxed_positions_of_atoms_that_moved_over_0.15_angstrom": {"N11": [6.58, 7.93, 9.74], "N20": [9.95, 6.31, 9.83], "O41": [10.47, 4.2, 3.34], "O44": [10.89, 7.12, 3.1], "O48": [0.57, 7.32, 0.74], "O53": [6.06, 8.64, 7.17], "O56": [9.97, 5.35, 1.17], "O60": [7.6, 9.57, 1.09], "O63": [9.34, 7.59, 0.9], "O66": [7.52, 5.9, 11.24], "O67": [6.22, 11.1, 8.4], "Si76": [6.15, 6.79, 10.95], "Si78": [10.67, 6.94, 1.55], "Si100": [6.67, 10.12, 7.11], "Si103": [9.04, 6.39, 11.12], "Si104": [6.61, 7.38, 8.1], "Co111": [7.29, 9.69, 10.16]}}, {"charge": "+1", "unpaired_electrons": 2, "carriers": "on or beside the defect", "lowest_of_the_charges_tried_at_fermi_levels": "above 1.28 eV and below 2.44 eV", "formation_energy_in_r2scan_ev": 0.5, "correction_included_in_hse06_ev": 0.5, "bonds_of_the_added_Co": "N at 1.89, O at 2.12, O at 2.21 Å", "atoms_with_most_spin": [{"atom": "Co111", "spin": 1.98}], "unpaired_electrons_tried_in_either_method": [0, 2, 4], "starts": {"HSE06": 2, "r²SCAN": 22}, "largest_force_ev_per_angstrom": 0.014, "relaxed_positions_of_atoms_that_moved_over_0.15_angstrom": {"N11": [6.48, 7.79, 9.69], "O21": [4.07, 5.54, 5.76], "O30": [5.86, 5.97, 7.62], "O41": [10.46, 4.18, 3.35], "O44": [10.91, 7.09, 3.11], "O48": [0.57, 7.31, 0.74], "O53": [6.06, 8.67, 7.15], "O56": [9.98, 5.33, 1.17], "O63": [9.35, 7.57, 0.93], "O66": [7.52, 5.86, 11.27], "O67": [6.05, 11.18, 8.34], "Si76": [6.14, 6.72, 10.94], "Si78": [10.68, 6.9, 1.55], "Si100": [6.62, 10.17, 7.15], "Si103": [9.01, 6.41, 11.12], "Si104": [6.56, 7.38, 8.06], "Co111": [7.58, 9.24, 10.19]}}, {"charge": "0", "unpaired_electrons": 1, "carriers": "on or beside the defect", "lowest_of_the_charges_tried_at_fermi_levels": "above 2.44 eV", "formation_energy_in_r2scan_ev": 2.04, "bonds_of_the_added_Co": "N at 1.89, O at 2.19, Si at 2.24, O at 2.25 Å", "atoms_with_most_spin": [{"atom": "Co111", "spin": 1.35}, {"atom": "Si103", "spin": -0.18, "from_the_added_atom_angstrom": 2.2, "bonds": "N at 1.65, O at 1.66, O at 1.67, Co at 2.24 Å"}], "other_minima": [{"uncorrected_energy_over_this_in_hse06_ev": 0.21, "unpaired_electrons": 1}, {"uncorrected_energy_over_this_in_hse06_ev": 0.49, "unpaired_electrons": 3}], "unpaired_electrons_tried_in_either_method": [1, 3], "starts": {"HSE06": 4, "r²SCAN": 25}, "largest_force_ev_per_angstrom": 0.017, "relaxed_positions_of_atoms_that_moved_over_0.15_angstrom": {"N10": [0.28, 5.54, 5.19], "N11": [6.27, 7.86, 9.62], "N20": [9.9, 6.52, 9.95], "O21": [4.08, 5.55, 5.73], "O30": [5.85, 5.99, 7.57], "O44": [11.04, 6.97, 3.09], "O53": [6.07, 8.68, 7.06], "O63": [9.35, 7.5, 1.18], "O66": [7.5, 6.05, 11.21], "O67": [6.05, 11.18, 8.32], "Si76": [6.07, 6.77, 10.91], "Si78": [10.7, 6.7, 1.52], "Si88": [9.59, 7.05, 8.46], "Si100": [6.62, 10.19, 7.12], "Si101": [4.34, 5.58, 7.33], "Si103": [8.72, 7.16, 10.91], "Si104": [6.53, 7.4, 8.03], "Co111": [7.63, 9.0, 10.27]}}], "notes_on_the_results": {"warnings": ["HSE06 often shares a hole between two O in silica, as at five of our six sites of Al there, where spin resonance finds it on one."]}}